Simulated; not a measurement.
{"material": "amorphous SiO₂/largely crystalline HfO₂ with an oxide layer of 75% Al and 25% Po", "family": "dipole layers between amorphous silica and largely crystalline hafnia", "design": {"dopant": "Po", "codopant": "Al", "share": 75}, "added_cations_1e14_per_cm2": {"Al": 5.44, "Po": 1.81}, "method": "Learned potentials made this structure. NEP89 quenched the two films, and PET-MAD relaxed them, and then, with every mass set to 25 u, melted the middle of the stack at 5000 K, held it at 3200 K for 4.5 ps, cooled it to 1400 K in 9 ps and then to 100 K, and relaxed it. r²SCAN at 500 eV (PAW, Γ point, dipole correction) then relaxed it for up to 12 steps, towards 0.12 eV/Å. Atoms tagged 0 stayed where the potentials put them, and those tagged 2 moved as one body. The undoped stacks' and crystalline oxides' values were calculated beforehand in the DFT code, with the same PAW files. A threshold shift is the vacuum step of a blank, which is the same stack with a layer of HfO₂, less this stack's.", "check_against_measurements": "This method missed its check: for six elements, differences between mean shifts were 0.32 V off, where 0.25 was allowed and predicting no change gives 0.44. That supports a large change's direction, and not its size. The other quantities are unchecked. Measured with Al alone, in other stacks: +40 mV for each 10¹⁴/cm² (Suarez-Segovia et al., IEEE Electron Device Letters), and +0.12 V for 0.56 nm of its oxide (Zheng et al., IEEE Transactions on Electron Devices, 2022). No measured shift was compared for Po.", "limits": "There is no silicon channel, gate metal or fixed charge, and the layer was put at the interface by hand. The potentials have no explicit long-range electrostatics. PET-MAD's energies favour large dipoles more than r²SCAN's do, so it probably exaggerates differences between layers. The slab's free faces can set its gap. The melt's height is fixed by an assumed volume for each oxide, which the added thickness mostly repeats.", "note": "This is one small glass. Its step scatters from glass to glass by 0.6 to 1.2 V, depending on the layer, so only the mean of many is a prediction. A state's shares are as the DFT code divides it among the atoms, and another division would give other shares.", "zero_of_the_shifts": "The blank only adds HfO₂ to HfO₂, which should shift nothing, yet its vacuum step lies 0.26 ± 0.05 V from that of the stack with no layer, for an unknown cause. So the zero of these shifts is unsure by about that much, and those from the blank were mostly more negative than the measured ones.", "threshold_shift_of_all_cells_V": {"mean": -0.368, "standard_error": 0.079, "cells": 126, "mean_from_the_stack_with_no_layer": -0.106}, "r2SCAN": {"vacuum_step_hafnia_less_silica_eV": -1.242, "slab_gap_eV": 3.373, "highest_filled_state_shares": {"O": 0.95, "Si": 0.0, "Hf": 0.04, "Al": 0.0, "Po": 0.0}, "lowest_empty_state_shares": {"O": 0.44, "Si": 0.03, "Hf": 0.01, "Al": 0.01, "Po": 0.51}, "threshold_shift_V": -0.664, "largest_force_left_eV_per_angstrom": 0.115, "dopants": {"Al": {"effective_coordination_number": 4.07, "oxygen_bond_angstrom": 1.781, "share_of_its_oxygens_on_Si": 0.26, "share_of_its_oxygens_on_Hf": 0.63}, "Po": {"effective_coordination_number": 2.93, "oxygen_bond_angstrom": 1.993, "share_of_its_oxygens_on_Si": 0.5, "share_of_its_oxygens_on_Hf": 0.5}}, "Si_O_Si_bridges": 42, "oxygens_on_one_Si": 12, "O_O_bonds": 0}, "structure_from_the_learned_potentials": {"cell_angstrom": [10.5, 10.5, 29.0], "elements": "O O O O O Si O Si O O O O Si O Si O Si O Si O O O O Si O Si Si Si O Si O O O Si O Si Si O Si Si O O Si O O Si O Si O O O O O O O Si Si O O O O Si O O O O O O Si O O Si O Hf O O O O Hf Hf O O Hf O O Hf O O Hf O Hf O O O O O Hf O Hf O O O O O O O Hf O O O Hf Hf Hf O O Hf O Hf Hf O O O Hf Hf Hf O O O O O O Hf Hf Hf O O Hf O O O O O O Hf Al O Al Al O O O O O Po O O O O Al O Po Al O O Al", "tags": "000101110101011001100000000101101110000000101101110011000101111110111101122221211211221121212222121122221221211221121212221111222112111211111212111111111111111111111", "positions_angstrom": [[1.98, 3.914, 8.023], [7.871, 2.614, 8.141], [5.545, 5.747, 6.645], [4.97, 8.016, 10.413], [4.013, 0.08, 6.065], [2.222, 2.278, 11.428], [3.736, 5.722, 10.203], [0.083, 2.735, 13.477], [9.98, 6.447, 5.264], [9.555, 5.942, 12.249], [4.756, 4.007, 8.413], [7.924, 8.316, 12.374], [0.583, 4.335, 8.753], [7.197, 9.29, 9.994], [7.678, 9.575, 13.394], [0.914, 9.46, 9.003], [7.845, 2.907, 6.526], [1.233, 3.137, 12.4], [2.006, 0.036, 9.591], [8.814, 4.104, 6.005], [8.344, 1.584, 5.691], [6.611, 7.559, 8.322], [1.002, 4.284, 5.61], [5.262, 9.753, 6.681], [1.362, 9.98, 6.489], [8.335, 0.04, 6.213], [10.143, 5.045, 6.104], [8.716, 0.892, 11.644], [5.351, 8.254, 6.058], [5.705, 4.656, 12.484], [9.665, 1.612, 12.746], [2.798, 0.661, 8.317], [5.219, 6.227, 12.34], [8.441, 8.672, 10.854], [6.382, 9.335, 14.354], [9.176, 7.733, 5.902], [5.084, 4.227, 6.843], [10.095, 8.07, 7.199], [2.203, 3.553, 6.435], [0.196, 9.522, 7.554], [6.27, 3.27, 6.275], [4.989, 9.603, 8.268], [5.081, 10.277, 14.677], [9.394, 0.018, 7.468], [8.355, 1.99, 10.55], [4.332, 4.216, 9.968], [2.123, 1.965, 6.13], [4.21, 6.871, 11.252], [9.409, 10.01, 11.038], [3.066, 1.378, 12.499], [6.756, 10.362, 6.552], [8.835, 9.25, 5.284], [2.922, 7.483, 12.074], [5.291, 1.216, 14.094], [10.26, 2.956, 8.926], [2.582, 0.539, 6.718], [6.294, 7.138, 6.775], [2.942, 9.747, 10.662], [7.734, 7.048, 6.094], [5.636, 4.063, 10.934], [8.544, 4.619, 10.035], [9.55, 5.803, 10.653], [7.156, 4.616, 13.166], [9.866, 3.984, 14.089], [1.373, 1.256, 10.48], [10.331, 5.324, 7.706], [3.177, 3.177, 10.492], [0.52, 5.262, 10.104], [8.71, 3.086, 9.442], [3.065, 2.599, 15.124], [3.7, 4.014, 6.027], [5.897, 8.656, 9.27], [8.744, 2.015, 20.129], [1.808, 7.218, 22.209], [5.305, 0.535, 23.736], [0.057, 0.848, 21.91], [5.304, 3.342, 23.674], [5.424, 2.476, 19.953], [8.808, 1.968, 22.204], [3.791, 4.166, 16.419], [4.251, 4.705, 18.445], [1.805, 0.535, 23.732], [7.325, 3.254, 19.544], [5.311, 2.616, 16.774], [5.309, 8.595, 23.683], [5.308, 7.219, 22.213], [5.259, 7.161, 20.023], [0.559, 10.407, 19.178], [3.558, 9.884, 23.308], [2.18, 4.76, 19.9], [0.059, 9.886, 23.306], [5.965, 9.767, 18.853], [3.557, 0.849, 21.916], [8.808, 5.782, 23.734], [5.303, 5.781, 23.736], [7.061, 8.627, 21.731], [5.211, 0.804, 17.919], [0.057, 6.101, 21.914], [9.193, 0.775, 18.512], [2.845, 7.021, 17.619], [1.806, 5.782, 23.73], [3.557, 6.102, 21.914], [1.804, 3.342, 23.669], [7.057, 6.103, 21.921], [1.708, 2.24, 20.094], [3.551, 3.372, 21.719], [0.055, 4.631, 23.299], [1.219, 8.324, 15.37], [0.057, 8.622, 21.728], [1.723, 7.457, 20.11], [0.346, 3.876, 19.545], [3.553, 4.632, 23.3], [5.306, 1.967, 22.207], [7.292, 1.67, 18.07], [1.733, 0.419, 16.86], [7.058, 9.885, 23.312], [8.082, 2.104, 15.457], [1.806, 1.967, 22.2], [6.978, 8.303, 19.565], [1.81, 8.593, 23.678], [8.806, 3.343, 23.673], [0.052, 3.373, 21.716], [3.506, 3.159, 19.533], [1.153, 6.595, 16.468], [0.007, 8.509, 19.617], [8.632, 9.625, 19.443], [7.055, 3.376, 21.721], [7.057, 0.853, 21.923], [8.809, 8.594, 23.686], [4.877, 10.235, 16.273], [2.285, 5.2, 15.689], [7.055, 4.632, 23.305], [8.821, 5.804, 17.897], [3.355, 6.43, 19.359], [8.851, 7.205, 19.895], [8.812, 0.536, 23.734], [8.697, 5.56, 13.97], [3.499, 1.079, 18.83], [8.886, 4.576, 19.655], [7.532, 4.219, 17.592], [2.405, 2.952, 17.553], [3.566, 8.625, 21.726], [9.108, 7.34, 10.186], [8.808, 7.221, 22.214], [4.03, 2.296, 13.704], [7.213, 7.2, 17.753], [1.681, 1.168, 18.578], [1.758, 2.007, 16.09], [7.391, 0.368, 12.417], [0.292, 5.413, 18.16], [9.58, 5.982, 15.987], [0.175, 8.152, 17.672], [5.338, 5.385, 15.933], [5.93, 7.276, 16.033], [3.891, 9.416, 13.926], [8.968, 9.938, 14.253], [0.055, 2.308, 18.2], [4.594, 3.862, 13.324], [7.059, 2.805, 16.601], [7.403, 6.909, 14.82], [2.375, 9.358, 12.622], [0.647, 9.493, 16.549], [0.436, 1.796, 14.848], [9.664, 0.037, 16.66], [9.255, 0.901, 15.162]]}, "structure_after_r2SCAN": {"cell_angstrom": [10.5, 10.5, 29.0], "elements": "O O O O O Si O Si O O O O Si O Si O Si O Si O O O O Si O Si Si Si O Si O O O Si O Si Si O Si Si O O Si O O Si O Si O O O O O O O Si Si O O O O Si O O O O O O Si O O Si O Hf O O O O Hf Hf O O Hf O O Hf O O Hf O Hf O O O O O Hf O Hf O O O O O O O Hf O O O Hf Hf Hf O O Hf O Hf Hf O O O Hf Hf Hf O O O O O O Hf Hf Hf O O Hf O O O O O O Hf Al O Al Al O O O O O Po O O O O Al O Po Al O O Al", "tags": "000101110101011001100000000101101110000000101101110011000101111110111101122221211211221121212222121122221221211221121212221111222112111211111212111111111111111111111", "positions_angstrom": [[1.98, 3.914, 8.023], [7.871, 2.614, 8.141], [5.545, 5.747, 6.645], [5.062, 7.995, 10.473], [4.013, 0.08, 6.065], [2.342, 2.19, 11.402], [3.834, 5.686, 10.2], [0.218, 2.543, 13.423], [9.98, 6.447, 5.264], [9.652, 5.937, 12.213], [4.756, 4.007, 8.413], [7.94, 8.195, 12.19], [0.583, 4.335, 8.753], [7.243, 9.313, 9.898], [7.83, 9.403, 13.272], [0.914, 9.46, 9.003], [7.845, 2.907, 6.526], [1.402, 3.024, 12.43], [2.035, -0.014, 9.589], [8.814, 4.104, 6.005], [8.344, 1.584, 5.691], [6.611, 7.559, 8.322], [1.002, 4.284, 5.61], [5.262, 9.753, 6.681], [1.362, 9.98, 6.489], [8.335, 0.04, 6.213], [10.143, 5.045, 6.104], [8.825, 0.79, 11.56], [5.351, 8.254, 6.058], [5.803, 4.534, 12.474], [9.868, 1.426, 12.62], [2.798, 0.661, 8.317], [5.305, 6.106, 12.356], [8.481, 8.618, 10.708], [6.584, 9.157, 14.28], [9.176, 7.733, 5.902], [5.084, 4.227, 6.843], [10.095, 8.07, 7.199], [2.203, 3.553, 6.435], [0.196, 9.522, 7.554], [6.27, 3.27, 6.275], [4.989, 9.603, 8.268], [5.261, 10.078, 14.536], [9.394, 0.018, 7.468], [8.392, 1.94, 10.542], [4.382, 4.171, 9.969], [2.123, 1.965, 6.13], [4.32, 6.797, 11.271], [9.48, 9.921, 10.906], [3.249, 1.253, 12.369], [6.756, 10.362, 6.552], [8.835, 9.25, 5.284], [2.999, 7.35, 12.077], [5.492, 1.022, 13.975], [10.26, 2.956, 8.926], [2.582, 0.539, 6.718], [6.294, 7.138, 6.775], [2.932, 9.625, 10.638], [7.734, 7.048, 6.094], [5.683, 3.96, 10.924], [8.563, 4.586, 10.054], [9.584, 5.778, 10.62], [7.28, 4.468, 13.086], [9.934, 3.765, 13.996], [1.429, 1.206, 10.483], [10.331, 5.324, 7.706], [3.219, 3.143, 10.454], [0.56, 5.245, 10.099], [8.717, 3.059, 9.446], [3.245, 2.254, 15.018], [3.7, 4.014, 6.027], [5.904, 8.658, 9.27], [8.949, 1.573, 19.932], [2.017, 6.746, 22.009], [5.514, 0.063, 23.537], [0.266, 0.377, 21.71], [5.513, 2.87, 23.475], [5.648, 2.005, 19.72], [9.018, 1.496, 22.004], [4.006, 3.842, 16.26], [4.481, 4.311, 18.306], [2.014, 0.064, 23.532], [7.548, 2.831, 19.356], [5.517, 2.283, 16.633], [5.518, 8.124, 23.483], [5.518, 6.747, 22.013], [5.474, 6.747, 19.834], [0.774, 9.983, 19.001], [3.768, 9.412, 23.108], [2.383, 4.342, 19.731], [0.268, 9.414, 23.106], [6.193, 9.341, 18.596], [3.766, 0.378, 21.717], [9.017, 5.311, 23.534], [5.512, 5.31, 23.536], [7.271, 8.155, 21.532], [5.437, 0.455, 17.783], [0.266, 5.63, 21.714], [9.403, 0.345, 18.337], [3.08, 6.586, 17.42], [2.015, 5.31, 23.53], [3.766, 5.63, 21.714], [2.013, 2.871, 23.469], [7.266, 5.631, 21.721], [1.909, 1.809, 19.903], [3.76, 2.9, 21.519], [0.264, 4.16, 23.099], [1.44, 7.98, 15.147], [0.266, 8.151, 21.528], [1.922, 7.016, 19.909], [0.576, 3.453, 19.346], [3.762, 4.16, 23.1], [5.515, 1.496, 22.008], [7.529, 1.272, 17.861], [1.919, 0.061, 16.661], [7.268, 9.413, 23.112], [8.252, 1.719, 15.262], [2.015, 1.495, 22.001], [7.184, 7.899, 19.382], [2.02, 8.121, 23.478], [9.015, 2.872, 23.473], [0.261, 2.901, 21.516], [3.715, 2.742, 19.348], [1.356, 6.221, 16.26], [0.234, 8.086, 19.431], [8.855, 9.196, 19.27], [7.264, 2.904, 21.522], [7.267, 0.381, 21.723], [9.018, 8.123, 23.486], [5.016, 9.958, 16.122], [2.443, 4.794, 15.503], [7.265, 4.161, 23.105], [9.034, 5.422, 17.774], [3.569, 6.018, 19.179], [9.068, 6.757, 19.652], [9.021, 0.064, 23.534], [8.834, 5.388, 13.901], [3.695, 0.669, 18.644], [9.116, 4.135, 19.486], [7.761, 3.835, 17.412], [2.615, 2.617, 17.427], [3.775, 8.154, 21.527], [9.145, 7.276, 10.068], [9.018, 6.75, 22.014], [4.222, 2.086, 13.594], [7.386, 6.807, 17.584], [1.891, 0.734, 18.406], [1.926, 1.7, 15.984], [7.541, 0.258, 12.386], [0.502, 4.996, 17.954], [9.756, 5.72, 15.85], [0.437, 7.774, 17.482], [5.521, 5.131, 15.811], [6.083, 7.001, 15.949], [4.083, 9.257, 13.725], [9.212, 9.65, 14.031], [0.28, 1.877, 17.99], [4.746, 3.702, 13.358], [7.261, 2.436, 16.42], [7.551, 6.74, 14.726], [2.458, 9.187, 12.598], [0.86, 9.118, 16.358], [0.586, 1.562, 14.754], [9.859, -0.368, 16.469], [9.475, 0.571, 15.01]]}, "run_times": ["melt and quench of 2 cells with the learned potential PET-MAD, 64 runs (165 atoms): 3,810 to 7,407 s each on 4 vCPUs (AMD EPYC).", "r²SCAN relaxation, 127 runs (165 atoms): 298 to 1,766 s each on 16 vCPUs (AMD EPYC, Intel Xeon).", "HSE06 single point, 4 runs (165 atoms): 636 to 881 s each on 16 vCPUs (AMD EPYC, Intel Xeon)."]}